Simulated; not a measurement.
{"formula": "Sr4V4O11", "space_group": "Pm", "property": "infrared spectrum", "method": {"name": "r²SCAN+U (U = 1 eV on V), from the harmonic vibrations at Γ and the Born charges, with those charges from Berry phases, and with the electronic permittivity in HSE06", "program": "dft", "known_error": "In our tests of r²SCAN on 200 measured infrared and Raman lines of 41 crystals, half of the frequencies were within 1.6% and nine in ten within 7%, soft ones worst, but no intensity was compared with a measurement; none of those tests was on a magnet."}, "notes": ["In our tests HSE06's electronic permittivity was 5% below the measured one in MnO, and 7 to 25% below PBEsol+U's in four oxides.", "By symmetry, the optical modes are 32A′ + 22A″, seen in both Raman and infrared spectra.", "Only a few kinds of bond are examined in naming a mode's motion, so it may also stretch others.", "The lines are at their harmonic, transverse frequencies. Stability away from Γ wasn't calculated. Intensities are areas, averaged over directions and for a mole of the formula as it's written. A relative one has the largest as 100. Brackets give the direction of the field that is absorbed. Only the main shares of the kinetic energy are given.", "The remaining notes are on the crystal's structure and ground state.", "In our tests on oxides, the gap in r²SCAN with a U missed measured ones by 0.5 eV on average, and was about as often too wide as too narrow.", "r²SCAN+U can choose the wrong magnetic order, or give one to a crystal that really has none."], "caution": "Some of these results are doubtful; see the notes after them.", "values": {"infrared_active_lines": 54, "strongest_line_cm-1": 326, "its_intensity_km_per_mol": 2499, "total_intensity_km_per_mol": 27684, "highest_polar_longitudinal_frequency_cm-1": 788, "lines": [{"frequency_cm-1": 89, "symmetry": "A′ (⊥ b)", "relative_intensity": 1, "raman_active": true, "kinetic_energy": "Sr 56%, O 25%, V 19%"}, {"frequency_cm-1": 94, "symmetry": "A″ (∥ b)", "relative_intensity": 0, "raman_active": true, "kinetic_energy": "Sr 65%, O 35%"}, {"frequency_cm-1": 102, "symmetry": "A″ (∥ b)", "relative_intensity": 0, "raman_active": true, "kinetic_energy": "O 54%, Sr 45%"}, {"frequency_cm-1": 109, "symmetry": "A″ (∥ b)", "relative_intensity": 3, "raman_active": true, "kinetic_energy": "Sr 73%, O 26%"}, {"frequency_cm-1": 111, "symmetry": "A′ (⊥ b)", "relative_intensity": 0, "raman_active": true, "kinetic_energy": "Sr 56%, O 32%"}, {"frequency_cm-1": 118, "symmetry": "A″ (∥ b)", "relative_intensity": 1, "raman_active": true, "kinetic_energy": "Sr 77%, O 22%"}, {"frequency_cm-1": 124, "symmetry": "A″ (∥ b)", "relative_intensity": 5, "raman_active": true, "kinetic_energy": "Sr 71%, O 27%"}, {"frequency_cm-1": 127, "symmetry": "A′ (⊥ b)", "relative_intensity": 8, "raman_active": true, "kinetic_energy": "Sr 72%, O 16%"}, {"frequency_cm-1": 139, "symmetry": "A″ (∥ b)", "relative_intensity": 4, "raman_active": true, "kinetic_energy": "Sr 89%"}, {"frequency_cm-1": 141, "symmetry": "A′ (⊥ b)", "relative_intensity": 7, "raman_active": true, "kinetic_energy": "O 57%, Sr 33%"}, {"frequency_cm-1": 149, "symmetry": "A′ (⊥ b)", "relative_intensity": 5, "raman_active": true, "kinetic_energy": "O 55%, Sr 29%, V 16%"}, {"frequency_cm-1": 159, "symmetry": "A″ (∥ b)", "relative_intensity": 0, "raman_active": true, "kinetic_energy": "Sr 77%, O 21%"}, {"frequency_cm-1": 163, "symmetry": "A′ (⊥ b)", "relative_intensity": 23, "raman_active": true, "kinetic_energy": "O 50%, Sr 34%, V 16%"}, {"frequency_cm-1": 164, "symmetry": "A′ (⊥ b)", "relative_intensity": 0, "raman_active": true, "kinetic_energy": "Sr 73%"}, {"frequency_cm-1": 164, "symmetry": "A″ (∥ b)", "relative_intensity": 67, "raman_active": true, "kinetic_energy": "V 88%"}, {"frequency_cm-1": 173, "symmetry": "A′ (⊥ b)", "relative_intensity": 46, "raman_active": true, "kinetic_energy": "Sr 42%, O 39%, V 19%"}, {"frequency_cm-1": 183, "symmetry": "A′ (⊥ b)", "relative_intensity": 12, "raman_active": true, "kinetic_energy": "V 48%, Sr 34%, O 18%"}, {"frequency_cm-1": 186, "symmetry": "A″ (∥ b)", "relative_intensity": 25, "raman_active": true, "kinetic_energy": "Sr 48%, O 32%, V 21%"}, {"frequency_cm-1": 203, "symmetry": "A′ (⊥ b)", "relative_intensity": 11, "raman_active": true, "kinetic_energy": "Sr 47%, O 39%"}, {"frequency_cm-1": 216, "symmetry": "A′ (⊥ b)", "relative_intensity": 1, "raman_active": true, "kinetic_energy": "O 81%"}, {"frequency_cm-1": 221, "symmetry": "A″ (∥ b)", "relative_intensity": 20, "raman_active": true, "kinetic_energy": "O 98%"}, {"frequency_cm-1": 237, "symmetry": "A′ (⊥ b)", "relative_intensity": 70, "raman_active": true, "kinetic_energy": "O 53%, V 43%"}, {"frequency_cm-1": 256, "symmetry": "A′ (⊥ b)", "relative_intensity": 7, "raman_active": true, "kinetic_energy": "O 68%, V 29%"}, {"frequency_cm-1": 261, "symmetry": "A″ (∥ b)", "relative_intensity": 20, "raman_active": true, "kinetic_energy": "V 65%, O 35%", "motion": "stretches V–O"}, {"frequency_cm-1": 277, "symmetry": "A′ (⊥ b)", "relative_intensity": 2, "raman_active": true, "kinetic_energy": "O 57%, V 40%"}, {"frequency_cm-1": 297, "symmetry": "A″ (∥ b)", "relative_intensity": 9, "raman_active": true, "kinetic_energy": "O 98%"}, {"frequency_cm-1": 311, "symmetry": "A″ (∥ b)", "relative_intensity": 37, "raman_active": true, "kinetic_energy": "O 79%, V 21%"}, {"frequency_cm-1": 317, "symmetry": "A′ (⊥ b)", "relative_intensity": 7, "raman_active": true, "kinetic_energy": "O 74%, V 26%"}, {"frequency_cm-1": 320, "symmetry": "A″ (∥ b)", "relative_intensity": 62, "raman_active": true, "kinetic_energy": "O 68%, V 32%"}, {"frequency_cm-1": 326, "symmetry": "A′ (⊥ b)", "relative_intensity": 100, "raman_active": true, "kinetic_energy": "O 63%, V 37%", "motion": "stretches V–O"}, {"frequency_cm-1": 327, "symmetry": "A″ (∥ b)", "relative_intensity": 3, "raman_active": true, "kinetic_energy": "O 96%"}, {"frequency_cm-1": 334, "symmetry": "A′ (⊥ b)", "relative_intensity": 33, "raman_active": true, "kinetic_energy": "O 71%, V 29%"}, {"frequency_cm-1": 338, "symmetry": "A′ (⊥ b)", "relative_intensity": 94, "raman_active": true, "kinetic_energy": "O 58%, V 42%"}, {"frequency_cm-1": 355, "symmetry": "A″ (∥ b)", "relative_intensity": 42, "raman_active": true, "kinetic_energy": "V 58%, O 42%"}, {"frequency_cm-1": 362, "symmetry": "A″ (∥ b)", "relative_intensity": 1, "raman_active": true, "kinetic_energy": "O 91%"}, {"frequency_cm-1": 365, "symmetry": "A′ (⊥ b)", "relative_intensity": 11, "raman_active": true, "kinetic_energy": "V 66%, O 34%"}, {"frequency_cm-1": 383, "symmetry": "A″ (∥ b)", "relative_intensity": 4, "raman_active": true, "kinetic_energy": "O 98%"}, {"frequency_cm-1": 391, "symmetry": "A′ (⊥ b)", "relative_intensity": 10, "raman_active": true, "kinetic_energy": "V 78%, O 20%"}, {"frequency_cm-1": 410, "symmetry": "A′ (⊥ b)", "relative_intensity": 5, "raman_active": true, "kinetic_energy": "V 64%, O 32%"}, {"frequency_cm-1": 423, "symmetry": "A′ (⊥ b)", "relative_intensity": 14, "raman_active": true, "kinetic_energy": "V 52%, O 44%"}, {"frequency_cm-1": 453, "symmetry": "A″ (∥ b)", "relative_intensity": 0, "raman_active": true, "kinetic_energy": "O 99%"}, {"frequency_cm-1": 467, "symmetry": "A′ (⊥ b)", "relative_intensity": 1, "raman_active": true, "kinetic_energy": "O 99%"}, {"frequency_cm-1": 480, "symmetry": "A″ (∥ b)", "relative_intensity": 17, "raman_active": true, "kinetic_energy": "O 65%, V 35%"}, {"frequency_cm-1": 492, "symmetry": "A′ (⊥ b)", "relative_intensity": 10, "raman_active": true, "kinetic_energy": "O 98%", "motion": "stretches V–O"}, {"frequency_cm-1": 511, "symmetry": "A′ (⊥ b)", "relative_intensity": 13, "raman_active": true, "kinetic_energy": "O 98%", "motion": "stretches V–O"}, {"frequency_cm-1": 515, "symmetry": "A″ (∥ b)", "relative_intensity": 35, "raman_active": true, "kinetic_energy": "O 96%", "motion": "stretches V–O"}, {"frequency_cm-1": 541, "symmetry": "A′ (⊥ b)", "relative_intensity": 11, "raman_active": true, "kinetic_energy": "O 87%", "motion": "stretches V–O"}, {"frequency_cm-1": 546, "symmetry": "A′ (⊥ b)", "relative_intensity": 76, "raman_active": true, "kinetic_energy": "O 94%", "motion": "stretches V–O"}, {"frequency_cm-1": 572, "symmetry": "A′ (⊥ b)", "relative_intensity": 41, "raman_active": true, "kinetic_energy": "O 97%", "motion": "stretches V–O"}, {"frequency_cm-1": 636, "symmetry": "A″ (∥ b)", "relative_intensity": 91, "raman_active": true, "kinetic_energy": "O 73%, V 27%", "motion": "stretches V–O"}, {"frequency_cm-1": 643, "symmetry": "A′ (⊥ b)", "relative_intensity": 15, "raman_active": true, "kinetic_energy": "O 96%", "motion": "stretches V–O"}, {"frequency_cm-1": 661, "symmetry": "A′ (⊥ b)", "relative_intensity": 12, "raman_active": true, "kinetic_energy": "O 98%", "motion": "stretches V–O"}, {"frequency_cm-1": 690, "symmetry": "A′ (⊥ b)", "relative_intensity": 4, "raman_active": true, "kinetic_energy": "O 95%", "motion": "stretches V–O"}, {"frequency_cm-1": 744, "symmetry": "A′ (⊥ b)", "relative_intensity": 9, "raman_active": true, "kinetic_energy": "O 89%", "motion": "stretches V–O"}]}, "structure": {"cell": {"a": 5.548, "b": 7.708, "c": 5.529, "beta": 90.72}, "sites": [["Sr", "2c", 0, 0.2295, 0], ["Sr", "2c", 0.4829, 0.2366, 0.5016], ["V", "1a", 0.506, 0, 0.9948], ["V", "1a", 0.9897, 0, 0.5014], ["V", "1b", 0.4586, 0.5, 0.0162], ["V", "1b", 0.9864, 0.5, 0.4824], ["O", "1a", 0.2489, 0, 0.2494], ["O", "1a", 0.2424, 0, 0.7568], ["O", "1a", 0.7413, 0, 0.7447], ["O", "1a", 0.7486, 0, 0.2451], ["O", "1b", 0.1974, 0.5, 0.2078], ["O", "1b", 0.2658, 0.5, 0.7266], ["O", "1b", 0.6924, 0.5, 0.3206], ["O", "2c", 0.5325, 0.2718, 0.98], ["O", "2c", 0.9871, 0.2478, 0.5087]], "relaxed_in": "r²SCAN+U (U = 1 eV on V)", "starting_structure": "a calculated one from the Open Quantum Materials Database"}, "ground_state": {"method": "r²SCAN+U", "program": "dft", "energy_above_hull_meV_per_atom": 31, "magnetic_order": "ferromagnetic", "kind_of_order_is_decided_in_this_method": false}, "notes_on_the_results": {"notes": ["The second strongest line, at 338 cm⁻¹, is 94% as strong as the strongest, so a small error could make them change places.", "The Born charges, as means over directions and each element's atoms, are 2.55 for Sr, 4.98 for V and −2.74 for O. A line's dipole needn't follow from the mean Born charges, since their principal values run from 0.37 to 9.12 for V and from −5.71 to −1.11 for O.", "The remaining notes are on the crystal's structure and ground state.", "The magnetic order is undecided, since the runs disagree on how the lowest states rank."]}, "run_times": {"this_property": ["r²SCAN+U finite-difference Γ-point phonons with their ground state (19 atoms, 150 k-points, spin-polarised): 16 min on 16 vCPUs (AMD EPYC).", "r²SCAN+U single point with Berry-phase polarisation, 69 runs (19 atoms, 245 k-points, spin-polarised): 21 s to 2.9 min each on 16 vCPUs, summing to 78 min.", "HSE06 single point (19 atoms, 36 k-points, spin-polarised): 3.5 min on 16 vCPUs (AMD EPYC).", "HSE06 DFPT permittivity and Born charges with their ground state (19 atoms, 36 k-points, further k-points of its own for the field's response, spin-polarised): 20 min on 32 vCPUs (Intel Xeon).", "Together these used 36 vCPU-hours."]}}